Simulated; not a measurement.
{"material": "amorphous Ga₀.₆La₀.₄O₁.₅ on 4H-SiC", "family": "amorphous insulators on GaN and silicon carbide", "design": {"channel": "4H-SiC", "host": "Ga", "guest": "La", "share": 0.4, "nitrogen": 0}, "what": "one periodic stack of amorphous Ga₀.₆La₀.₄O₁.₅ and 4H-SiC(0001), with two interfaces", "formula": "Ga24La16C120H24O72Si120", "method": "Quenched from the melt with the learned potential PET-MAD, and partly relaxed in r²SCAN with the channel's inner planes held. The barriers use this stack's line-up, HSE06 edges for the channel, and dielectric-dependent PBE0 edges for the vibrating glass. The channel is two mirrored halves, whose backs are capped with hydrogen and face each other across a gap.", "check_against_measurements": {"summary": "Barriers for holes were compared with 18 photoemission values from three groups, mostly of simple oxides on GaN. A change of insulator within one group's values was 0.63 eV off, against 1.03 eV for predicting no change, but among the metal oxides alone it was hardly better than predicting no change. Barriers for electrons failed the same check (1.6 eV off, no better than no change), and oxynitrides, the interface's own dipole and the other properties are unchecked.", "properties": {"barrier for holes": {"bar": "missed, with an error in a change of 0.63 eV, where 0.5 was allowed and predicting no change gives 1.03", "least_change_taken_as_resolved": "0.65 eV"}}, "failed": {"barrier for electrons": "an error in a change of 1.63 eV, against a bar of 0.50 and 1.60 for predicting no change"}}, "known_limit": "Against 12 measured cases on GaN and SiC, ten of this method's conduction edges were within about 0.8 eV, as often high as low. MgO's was about 3 eV too low, and that of an oxide of Al and Ti 1.5 eV too high. So a change in the barrier for electrons between insulators was no better than predicting none.", "caveats": ["By our own rule, a cell is partly crystallised if its cations' strongest Bragg peak is over half a perfect crystal's. Glassy ones have 0.15 to 0.4 of it, and some lie between.", "The hybrid's gaps of these glasses can miss those of real films by about 2 eV either way. Silica's is 9.9 eV against a measured 8.9 (Afanas'ev and Stesmans, 2000), and MgO's barriers on GaN are 2.3 eV for holes and 0.1 for electrons, against a measured 1.2 and 2.8 (Supardan and colleagues, 2019)."], "quench_ps": 13.8, "partly_crystallised": false, "strongest_bragg_peak_of_the_cations": 0.243, "barriers_ev": {"electrons": 0.032, "holes": 2.027}, "r2scan_gap_at_one_k_point_ev": 2.171, "largest_force_left_ev_angstrom": 0.372, "structure_from_learned_potential": {"lattice_angstrom": [[9.228, 5.328, 0.0], [-9.228, 5.328, 0.0], [0.0, 0.0, 45.652]], "sites_fractional": [["Si", 0.0003, 0.5045, 0.5997], ["Si", 0.1675, 0.8386, 0.5998], ["Si", 0.0009, 0.0038, 0.6], ["Si", 0.1679, 0.3389, 0.6003], ["Si", 0.3385, 0.6744, 0.5996], ["Si", 0.3342, 0.1708, 0.5988], ["Si", 0.502, 0.5047, 0.5998], ["Si", 0.6676, 0.8377, 0.5997], ["Si", 0.5003, 0.0041, 0.6], ["Si", 0.6661, 0.336, 0.5997], ["Si", 0.8372, 0.6696, 0.6013], ["Si", 0.8337, 0.1689, 0.5997], ["C", 0.1686, 0.6711, 0.5875], ["C", 0.3333, 0.0027, 0.5862], ["C", 0.1671, 0.1713, 0.5863], ["C", 0.3354, 0.5056, 0.5863], ["C", 0.5019, 0.8384, 0.5858], ["C", 0.5012, 0.3374, 0.5864], ["C", 0.6704, 0.6703, 0.5874], ["C", 0.8345, 0.0028, 0.5865], ["C", 0.6666, 0.1696, 0.5863], ["C", 0.8337, 0.5028, 0.5863], ["C", 0.0008, 0.8358, 0.5864], ["C", 0.0009, 0.3377, 0.5866], ["Si", 0.1668, 0.6673, 0.5452], ["Si", 0.3331, 0.0002, 0.5449], ["Si", 0.1665, 0.1675, 0.5451], ["Si", 0.3336, 0.5009, 0.545], ["Si", 0.5003, 0.8341, 0.5448], ["Si", 0.5002, 0.334, 0.5449], ["Si", 0.6677, 0.6673, 0.5454], ["Si", 0.8335, 0.0004, 0.5451], ["Si", 0.6665, 0.1671, 0.5451], ["Si", 0.8332, 0.5004, 0.545], ["Si", 0.9999, 0.8335, 0.5451], ["Si", 0.0001, 0.3341, 0.5451], ["C", 0.1667, 0.5, 0.5315], ["C", 0.3333, 0.8333, 0.5315], ["C", 0.1667, 1.0, 0.5315], ["C", 0.3333, 0.3333, 0.5315], ["C", 0.5, 0.6667, 0.5315], ["C", 0.5, 0.1667, 0.5315], ["C", 0.6667, 0.5, 0.5315], ["C", 0.8333, 0.8333, 0.5315], ["C", 0.6667, 1.0, 0.5315], ["C", 0.8333, 0.3333, 0.5315], ["C", 0.0, 0.6667, 0.5315], ["C", 0.0, 0.1667, 0.5315], ["Si", 0.1667, 0.5, 0.49], ["Si", 0.3333, 0.8333, 0.49], ["Si", 0.1667, 1.0, 0.49], ["Si", 0.3333, 0.3333, 0.49], ["Si", 0.5, 0.6667, 0.49], ["Si", 0.5, 0.1667, 0.49], ["Si", 0.6667, 0.5, 0.49], ["Si", 0.8333, 0.8333, 0.49], ["Si", 0.6667, 1.0, 0.49], ["Si", 0.8333, 0.3333, 0.49], ["Si", 0.0, 0.6667, 0.49], ["Si", 0.0, 0.1667, 0.49], ["C", 0.1667, 0.6667, 0.4762], ["C", 0.3333, 0.0, 0.4762], ["C", 0.1667, 0.1667, 0.4762], ["C", 0.3333, 0.5, 0.4762], ["C", 0.5, 0.8333, 0.4762], ["C", 0.5, 0.3333, 0.4762], ["C", 0.6667, 0.6667, 0.4762], ["C", 0.8333, 0.0, 0.4762], ["C", 0.6667, 0.1667, 0.4762], ["C", 0.8333, 0.5, 0.4762], ["C", 0.0, 0.8333, 0.4762], ["C", 0.0, 0.3333, 0.4762], ["Si", 0.1667, 0.6667, 0.4348], ["Si", 0.3333, 0.0, 0.4348], ["Si", 0.1667, 0.1667, 0.4348], ["Si", 0.3333, 0.5, 0.4348], ["Si", 0.5, 0.8333, 0.4348], ["Si", 0.5, 0.3333, 0.4348], ["Si", 0.6667, 0.6667, 0.4348], ["Si", 0.8333, 0.0, 0.4348], ["Si", 0.6667, 0.1667, 0.4348], ["Si", 0.8333, 0.5, 0.4348], ["Si", 0.0, 0.8333, 0.4348], ["Si", 0.0, 0.3333, 0.4348], ["C", 1.0, 0.5, 0.4212], ["C", 0.1667, 0.8333, 0.4212], ["C", 0.0, 0.0, 0.4212], ["C", 0.1667, 0.3333, 0.4212], ["C", 0.3333, 0.6667, 0.4212], ["C", 0.3333, 0.1667, 0.4212], ["C", 0.5, 0.5, 0.4212], ["C", 0.6667, 0.8333, 0.4212], ["C", 0.5, 1.0, 0.4212], ["C", 0.6667, 0.3333, 0.4212], ["C", 0.8333, 0.6667, 0.4212], ["C", 0.8333, 0.1667, 0.4212], ["Si", 1.0, 0.5, 0.3797], ["Si", 0.1667, 0.8333, 0.3797], ["Si", 0.0, 0.0, 0.3797], ["Si", 0.1667, 0.3333, 0.3797], ["Si", 0.3333, 0.6667, 0.3797], ["Si", 0.3333, 0.1667, 0.3797], ["Si", 0.5, 0.5, 0.3797], ["Si", 0.6667, 0.8333, 0.3797], ["Si", 0.5, 1.0, 0.3797], ["Si", 0.6667, 0.3333, 0.3797], ["Si", 0.8333, 0.6667, 0.3797], ["Si", 0.8333, 0.1667, 0.3797], ["C", 0.1667, 0.6667, 0.3659], ["C", 0.3333, 0.0, 0.3659], ["C", 0.1667, 0.1667, 0.3659], ["C", 0.3333, 0.5, 0.3659], ["C", 0.5, 0.8333, 0.3659], ["C", 0.5, 0.3333, 0.3659], ["C", 0.6667, 0.6667, 0.3659], ["C", 0.8333, 0.0, 0.3659], ["C", 0.6667, 0.1667, 0.3659], ["C", 0.8333, 0.5, 0.3659], ["C", 0.0, 0.8333, 0.3659], ["C", 0.0, 0.3333, 0.3659], ["H", 0.1667, 0.6667, 0.3424], ["H", 0.3333, 0.0, 0.3424], ["H", 0.1667, 0.1667, 0.3424], ["H", 0.3333, 0.5, 0.3424], ["H", 0.5, 0.8333, 0.3424], ["H", 0.5, 0.3333, 0.3424], ["H", 0.6667, 0.6667, 0.3424], ["H", 0.8333, 0.0, 0.3424], ["H", 0.6667, 0.1667, 0.3424], ["H", 0.8333, 0.5, 0.3424], ["H", 0.0, 0.8333, 0.3424], ["H", 0.0, 0.3333, 0.3424], ["Si", 0.995, 0.4917, 0.9992], ["Si", 0.1608, 0.8266, 0.9999], ["Si", 0.9992, 0.9978, 0.999], ["Si", 0.1652, 0.3289, 0.9998], ["Si", 0.3375, 0.6641, 0.9987], ["Si", 0.3309, 0.1655, 0.0006], ["Si", 0.5014, 0.4991, 0.0025], ["Si", 0.6691, 0.8328, 0.0013], ["Si", 0.499, 0.9986, 0.9989], ["Si", 0.6619, 0.3322, 0.9998], ["Si", 0.834, 0.6632, 0.9987], ["Si", 0.8317, 0.1622, 0.9982], ["C", 0.1667, 0.6621, 0.012], ["C", 0.3299, 0.9963, 0.0128], ["C", 0.1655, 0.1635, 0.0137], ["C", 0.3331, 0.4984, 0.0139], ["C", 0.4998, 0.8326, 0.0132], ["C", 0.4966, 0.3302, 0.0144], ["C", 0.669, 0.6656, 0.0142], ["C", 0.834, 0.9993, 0.0137], ["C", 0.6653, 0.1654, 0.0125], ["C", 0.8311, 0.4965, 0.0134], ["C", 0.9983, 0.8302, 0.0134], ["C", 0.9976, 0.3283, 0.0134], ["Si", 0.1667, 0.6657, 0.0546], ["Si", 0.3325, 0.9993, 0.0549], ["Si", 0.1663, 0.166, 0.0551], ["Si", 0.3329, 0.5, 0.0553], ["Si", 0.4997, 0.8333, 0.0549], ["Si", 0.4993, 0.3326, 0.0557], ["Si", 0.6678, 0.6668, 0.0554], ["Si", 0.8337, 0.0004, 0.055], ["Si", 0.6669, 0.1665, 0.0546], ["Si", 0.833, 0.4994, 0.0548], ["Si", 0.9996, 0.8327, 0.0549], ["Si", 0.9991, 0.3321, 0.0548], ["C", 0.1667, 0.5, 0.0688], ["C", 0.3333, 0.8333, 0.0688], ["C", 0.1667, 1.0, 0.0688], ["C", 0.3333, 0.3333, 0.0688], ["C", 0.5, 0.6667, 0.0688], ["C", 0.5, 0.1667, 0.0688], ["C", 0.6667, 0.5, 0.0688], ["C", 0.8333, 0.8333, 0.0688], ["C", 0.6667, 1.0, 0.0688], ["C", 0.8333, 0.3333, 0.0688], ["C", 0.0, 0.6667, 0.0688], ["C", 0.0, 0.1667, 0.0688], ["Si", 0.1667, 0.5, 0.1103], ["Si", 0.3333, 0.8333, 0.1103], ["Si", 0.1667, 1.0, 0.1103], ["Si", 0.3333, 0.3333, 0.1103], ["Si", 0.5, 0.6667, 0.1103], ["Si", 0.5, 0.1667, 0.1103], ["Si", 0.6667, 0.5, 0.1103], ["Si", 0.8333, 0.8333, 0.1103], ["Si", 0.6667, 1.0, 0.1103], ["Si", 0.8333, 0.3333, 0.1103], ["Si", 0.0, 0.6667, 0.1103], ["Si", 0.0, 0.1667, 0.1103], ["C", 0.1667, 0.6667, 0.1241], ["C", 0.3333, 0.0, 0.1241], ["C", 0.1667, 0.1667, 0.1241], ["C", 0.3333, 0.5, 0.1241], ["C", 0.5, 0.8333, 0.1241], ["C", 0.5, 0.3333, 0.1241], ["C", 0.6667, 0.6667, 0.1241], ["C", 0.8333, 0.0, 0.1241], ["C", 0.6667, 0.1667, 0.1241], ["C", 0.8333, 0.5, 0.1241], ["C", 0.0, 0.8333, 0.1241], ["C", 0.0, 0.3333, 0.1241], ["Si", 0.1667, 0.6667, 0.1655], ["Si", 0.3333, 0.0, 0.1655], ["Si", 0.1667, 0.1667, 0.1655], ["Si", 0.3333, 0.5, 0.1655], ["Si", 0.5, 0.8333, 0.1655], ["Si", 0.5, 0.3333, 0.1655], ["Si", 0.6667, 0.6667, 0.1655], ["Si", 0.8333, 0.0, 0.1655], ["Si", 0.6667, 0.1667, 0.1655], ["Si", 0.8333, 0.5, 0.1655], ["Si", 0.0, 0.8333, 0.1655], ["Si", 0.0, 0.3333, 0.1655], ["C", 1.0, 0.5, 0.1791], ["C", 0.1667, 0.8333, 0.1791], ["C", 0.0, 0.0, 0.1791], ["C", 0.1667, 0.3333, 0.1791], ["C", 0.3333, 0.6667, 0.1791], ["C", 0.3333, 0.1667, 0.1791], ["C", 0.5, 0.5, 0.1791], ["C", 0.6667, 0.8333, 0.1791], ["C", 0.5, 1.0, 0.1791], ["C", 0.6667, 0.3333, 0.1791], ["C", 0.8333, 0.6667, 0.1791], ["C", 0.8333, 0.1667, 0.1791], ["Si", 1.0, 0.5, 0.2206], ["Si", 0.1667, 0.8333, 0.2206], ["Si", 0.0, 0.0, 0.2206], ["Si", 0.1667, 0.3333, 0.2206], ["Si", 0.3333, 0.6667, 0.2206], ["Si", 0.3333, 0.1667, 0.2206], ["Si", 0.5, 0.5, 0.2206], ["Si", 0.6667, 0.8333, 0.2206], ["Si", 0.5, 1.0, 0.2206], ["Si", 0.6667, 0.3333, 0.2206], ["Si", 0.8333, 0.6667, 0.2206], ["Si", 0.8333, 0.1667, 0.2206], ["C", 0.1667, 0.6667, 0.2344], ["C", 0.3333, 0.0, 0.2344], ["C", 0.1667, 0.1667, 0.2344], ["C", 0.3333, 0.5, 0.2344], ["C", 0.5, 0.8333, 0.2344], ["C", 0.5, 0.3333, 0.2344], ["C", 0.6667, 0.6667, 0.2344], ["C", 0.8333, 0.0, 0.2344], ["C", 0.6667, 0.1667, 0.2344], ["C", 0.8333, 0.5, 0.2344], ["C", 0.0, 0.8333, 0.2344], ["C", 0.0, 0.3333, 0.2344], ["H", 0.1667, 0.6667, 0.2579], ["H", 0.3333, 0.0, 0.2579], ["H", 0.1667, 0.1667, 0.2579], ["H", 0.3333, 0.5, 0.2579], ["H", 0.5, 0.8333, 0.2579], ["H", 0.5, 0.3333, 0.2579], ["H", 0.6667, 0.6667, 0.2579], ["H", 0.8333, 0.0, 0.2579], ["H", 0.6667, 0.1667, 0.2579], ["H", 0.8333, 0.5, 0.2579], ["H", 0.0, 0.8333, 0.2579], ["H", 0.0, 0.3333, 0.2579], ["O", 0.1704, 0.3286, 0.9647], ["O", 0.5671, 0.9046, 0.8349], ["La", 0.665, 0.517, 0.8737], ["Ga", 0.0097, 0.6879, 0.66], ["O", 0.8554, 0.3251, 0.6889], ["O", 0.9618, 0.8248, 0.9103], ["La", 0.1124, 0.9146, 0.8718], ["La", 0.6394, 0.9065, 0.7459], ["Ga", 0.9854, 0.703, 0.9365], ["Ga", 0.9093, 0.1969, 0.706], ["Ga", 0.8294, 0.2993, 0.7672], ["O", 0.4497, 0.0931, 0.8506], ["La", 0.0494, 0.5264, 0.8593], ["O", 0.7838, 0.1635, 0.736], ["O", 0.559, 0.2956, 0.9089], ["O", 0.6666, 0.824, 0.9654], ["O", 0.6418, 0.3362, 0.9641], ["O", 0.2246, 0.7751, 0.8576], ["O", 0.9874, 0.484, 0.9636], ["O", 0.341, 0.1671, 0.9631], ["O", 0.5569, 0.648, 0.8466], ["Ga", 0.003, 0.1807, 0.8718], ["O", 0.3322, 0.1653, 0.6345], ["O", 0.7774, 0.1703, 0.7977], ["Ga", 0.3143, 0.3679, 0.8807], ["Ga", 0.0612, 0.0113, 0.7087], ["Ga", 0.4508, 0.6056, 0.8119], ["O", 0.9968, 0.9952, 0.9638], ["O", 0.9895, 0.832, 0.6867], ["O", 0.4071, 0.4305, 0.9163], ["O", 0.0827, 0.6474, 0.6929], ["O", 0.2321, 0.1049, 0.6886], ["O", 0.5123, 0.5027, 0.966], ["Ga", 0.0798, 0.5062, 0.7152], ["La", 0.4597, 0.7772, 0.8762], ["Ga", 0.5194, 0.8686, 0.6563], ["O", 0.4952, 0.5063, 0.6358], ["O", 0.3537, 0.6839, 0.6367], ["O", 0.7243, 0.5116, 0.7025], ["Ga", 0.0932, 0.015, 0.7853], ["La", 0.4789, 0.3276, 0.6757], ["Ga", 0.3495, 0.2664, 0.8162], ["O", 0.7335, 0.7446, 0.729], ["O", 0.6582, 0.8396, 0.6354], ["O", 0.0144, 0.5533, 0.8028], ["O", 0.8296, 0.6661, 0.7808], ["O", 0.1478, 0.1724, 0.8106], ["O", 0.8481, 0.6704, 0.6376], ["La", 0.7631, 0.8434, 0.8236], ["La", 0.4064, 0.1099, 0.7434], ["O", 0.4925, 0.9964, 0.6357], ["O", 0.9892, 0.5105, 0.6364], ["Ga", 0.2873, 0.4321, 0.7226], ["O", 0.2557, 0.5085, 0.8786], ["O", 0.6018, 0.7373, 0.9102], ["O", 0.3049, 0.9881, 0.9087], ["O", 0.1779, 0.3566, 0.636], ["La", 0.7294, 0.7546, 0.679], ["La", 0.9376, 0.7009, 0.7338], ["O", 0.2405, 0.5642, 0.7424], ["Ga", 0.3317, 0.5116, 0.6525], ["O", 0.5738, 0.8567, 0.6924], ["O", 0.4492, 0.9383, 0.7623], ["O", 0.4294, 0.3533, 0.8519], ["La", 0.5986, 0.5255, 0.759], ["La", 0.8419, 0.9594, 0.9279], ["Ga", 0.4754, 0.114, 0.8902], ["O", 0.8243, 0.1528, 0.9623], ["O", 0.4853, 0.9977, 0.9629], ["O", 0.5872, 0.728, 0.7841], ["La", 0.3628, 0.9123, 0.8122], ["La", 0.7774, 0.2904, 0.9281], ["O", 0.928, 0.4695, 0.7401], ["O", 0.8398, 0.6623, 0.9629], ["O", 0.4164, 0.4357, 0.7948], ["O", 0.6193, 0.0654, 0.8962], ["Ga", 0.3232, 0.9903, 0.948], ["O", 0.0071, 0.0033, 0.6356], ["O", 0.113, 0.9752, 0.7453], ["O", 0.1609, 0.8426, 0.637], ["O", 0.3638, 0.1346, 0.7925], ["O", 0.6652, 0.3253, 0.7567], ["O", 0.3551, 0.6577, 0.9619], ["O", 0.3985, 0.5214, 0.6889], ["O", 0.99, 0.2806, 0.8395], ["Ga", 0.523, 0.6611, 0.9456], ["O", 0.8807, 0.7008, 0.8452], ["O", 0.0349, 0.3341, 0.7737], ["O", 0.1583, 0.8261, 0.9623], ["O", 0.8602, 0.9926, 0.866], ["Ga", 0.9782, 0.1951, 0.8026], ["O", 0.7828, 0.3959, 0.8631], ["La", 0.7118, 0.161, 0.847], ["Ga", 0.829, 0.3319, 0.6504], ["Ga", 0.9546, 0.6839, 0.8095], ["O", 0.9594, 0.2685, 0.9019], ["O", 0.6692, 0.3377, 0.636], ["Ga", 0.4786, 0.3395, 0.9421], ["O", 0.1081, 0.8745, 0.806], ["O", 0.0029, 0.5791, 0.9102], ["O", 0.8348, 0.178, 0.6352], ["O", 0.9043, 0.028, 0.7001], ["O", 0.5534, 0.2009, 0.7014], ["O", 0.1671, 0.1756, 0.8802], ["O", 0.1021, 0.3475, 0.7052], ["Ga", 0.7288, 0.3465, 0.7165], ["Ga", 0.1541, 0.5265, 0.7819], ["O", 0.3879, 0.3426, 0.7313], ["La", 0.1574, 0.4679, 0.9311], ["Ga", 0.167, 0.0155, 0.653], ["O", 0.2929, 0.6281, 0.8093], ["O", 0.9101, 0.0061, 0.7854]]}, "structure_after_r2scan": {"lattice_angstrom": [[9.228, 5.328, 0.0], [-9.228, 5.328, 0.0], [0.0, 0.0, 45.652]], "sites_fractional": [["Si", 0.0005, 0.5022, 0.6], ["Si", 0.1686, 0.8372, 0.6], ["Si", 0.0017, 0.0019, 0.6006], ["Si", 0.168, 0.3366, 0.6007], ["Si", 0.3382, 0.6716, 0.5997], ["Si", 0.3338, 0.1684, 0.5995], ["Si", 0.5028, 0.5029, 0.6], ["Si", 0.6685, 0.8357, 0.5997], ["Si", 0.5008, 0.0024, 0.6003], ["Si", 0.6672, 0.3344, 0.6002], ["Si", 0.8386, 0.6684, 0.6017], ["Si", 0.8341, 0.1667, 0.6001], ["C", 0.1688, 0.6693, 0.5877], ["C", 0.3343, 0.0016, 0.5864], ["C", 0.1674, 0.1696, 0.5866], ["C", 0.3357, 0.5035, 0.5865], ["C", 0.5019, 0.8362, 0.586], ["C", 0.5015, 0.3354, 0.5869], ["C", 0.6712, 0.6687, 0.5875], ["C", 0.8353, 0.0013, 0.5867], ["C", 0.6672, 0.1681, 0.5865], ["C", 0.8343, 0.5015, 0.5866], ["C", 0.0017, 0.8346, 0.5866], ["C", 0.0013, 0.3358, 0.5868], ["Si", 0.1668, 0.667, 0.5453], ["Si", 0.3332, 0.0, 0.5451], ["Si", 0.1664, 0.1671, 0.5453], ["Si", 0.3337, 0.5006, 0.5451], ["Si", 0.5003, 0.8338, 0.5449], ["Si", 0.5003, 0.3336, 0.5452], ["Si", 0.668, 0.667, 0.5455], ["Si", 0.8338, 0.0002, 0.5453], ["Si", 0.6666, 0.1668, 0.5452], ["Si", 0.8332, 0.5002, 0.5452], ["Si", 1.0, 0.8334, 0.5453], ["Si", 0.0001, 0.3337, 0.5453], ["C", 0.1667, 0.5, 0.5315], ["C", 0.3333, 0.8333, 0.5315], ["C", 0.1667, 1.0, 0.5315], ["C", 0.3333, 0.3333, 0.5315], ["C", 0.5, 0.6667, 0.5315], ["C", 0.5, 0.1667, 0.5315], ["C", 0.6667, 0.5, 0.5315], ["C", 0.8333, 0.8333, 0.5315], ["C", 0.6667, 1.0, 0.5315], ["C", 0.8333, 0.3333, 0.5315], ["C", 0.0, 0.6667, 0.5315], ["C", 0.0, 0.1667, 0.5315], ["Si", 0.1667, 0.5, 0.49], ["Si", 0.3333, 0.8333, 0.49], ["Si", 0.1667, 1.0, 0.49], ["Si", 0.3333, 0.3333, 0.49], ["Si", 0.5, 0.6667, 0.49], ["Si", 0.5, 0.1667, 0.49], ["Si", 0.6667, 0.5, 0.49], ["Si", 0.8333, 0.8333, 0.49], ["Si", 0.6667, 1.0, 0.49], ["Si", 0.8333, 0.3333, 0.49], ["Si", 0.0, 0.6667, 0.49], ["Si", 0.0, 0.1667, 0.49], ["C", 0.1667, 0.6667, 0.4762], ["C", 0.3333, 0.0, 0.4762], ["C", 0.1667, 0.1667, 0.4762], ["C", 0.3333, 0.5, 0.4762], ["C", 0.5, 0.8333, 0.4762], ["C", 0.5, 0.3333, 0.4762], ["C", 0.6667, 0.6667, 0.4762], ["C", 0.8333, 0.0, 0.4762], ["C", 0.6667, 0.1667, 0.4762], ["C", 0.8333, 0.5, 0.4762], ["C", 0.0, 0.8333, 0.4762], ["C", 0.0, 0.3333, 0.4762], ["Si", 0.1667, 0.6667, 0.4348], ["Si", 0.3333, 0.0, 0.4348], ["Si", 0.1667, 0.1667, 0.4348], ["Si", 0.3333, 0.5, 0.4348], ["Si", 0.5, 0.8333, 0.4348], ["Si", 0.5, 0.3333, 0.4348], ["Si", 0.6667, 0.6667, 0.4348], ["Si", 0.8333, 0.0, 0.4348], ["Si", 0.6667, 0.1667, 0.4348], ["Si", 0.8333, 0.5, 0.4348], ["Si", 0.0, 0.8333, 0.4348], ["Si", 0.0, 0.3333, 0.4348], ["C", 1.0, 0.5, 0.4212], ["C", 0.1667, 0.8333, 0.4212], ["C", 0.0, 0.0, 0.4212], ["C", 0.1667, 0.3333, 0.4212], ["C", 0.3333, 0.6667, 0.4212], ["C", 0.3333, 0.1667, 0.4212], ["C", 0.5, 0.5, 0.4212], ["C", 0.6667, 0.8333, 0.4212], ["C", 0.5, 1.0, 0.4212], ["C", 0.6667, 0.3333, 0.4212], ["C", 0.8333, 0.6667, 0.4212], ["C", 0.8333, 0.1667, 0.4212], ["Si", 1.0, 0.5, 0.3797], ["Si", 0.1667, 0.8333, 0.3797], ["Si", 0.0, 0.0, 0.3797], ["Si", 0.1667, 0.3333, 0.3797], ["Si", 0.3333, 0.6667, 0.3797], ["Si", 0.3333, 0.1667, 0.3797], ["Si", 0.5, 0.5, 0.3797], ["Si", 0.6667, 0.8333, 0.3797], ["Si", 0.5, 1.0, 0.3797], ["Si", 0.6667, 0.3333, 0.3797], ["Si", 0.8333, 0.6667, 0.3797], ["Si", 0.8333, 0.1667, 0.3797], ["C", 0.1667, 0.6667, 0.3659], ["C", 0.3333, 0.0, 0.3659], ["C", 0.1667, 0.1667, 0.3659], ["C", 0.3333, 0.5, 0.3659], ["C", 0.5, 0.8333, 0.3659], ["C", 0.5, 0.3333, 0.3659], ["C", 0.6667, 0.6667, 0.3659], ["C", 0.8333, 0.0, 0.3659], ["C", 0.6667, 0.1667, 0.3659], ["C", 0.8333, 0.5, 0.3659], ["C", 0.0, 0.8333, 0.3659], ["C", 0.0, 0.3333, 0.3659], ["H", 0.1667, 0.6667, 0.3424], ["H", 0.3333, 0.0, 0.3424], ["H", 0.1667, 0.1667, 0.3424], ["H", 0.3333, 0.5, 0.3424], ["H", 0.5, 0.8333, 0.3424], ["H", 0.5, 0.3333, 0.3424], ["H", 0.6667, 0.6667, 0.3424], ["H", 0.8333, 0.0, 0.3424], ["H", 0.6667, 0.1667, 0.3424], ["H", 0.8333, 0.5, 0.3424], ["H", 0.0, 0.8333, 0.3424], ["H", 0.0, 0.3333, 0.3424], ["Si", 0.9923, 0.4906, 0.9996], ["Si", 0.1598, 0.827, 0.9999], ["Si", 0.9976, 0.9966, 0.9995], ["Si", 0.1642, 0.3278, 0.0008], ["Si", 0.335, 0.6629, 0.9989], ["Si", 0.3293, 0.1657, 0.0013], ["Si", 0.5013, 0.4999, 0.0034], ["Si", 0.6654, 0.8303, 0.0009], ["Si", 0.4964, 0.9977, 0.9985], ["Si", 0.6606, 0.3312, 0.0001], ["Si", 0.8324, 0.6625, 0.9992], ["Si", 0.8287, 0.1617, 0.9983], ["C", 0.1648, 0.6618, 0.0118], ["C", 0.3286, 0.9961, 0.0128], ["C", 0.1637, 0.1621, 0.0144], ["C", 0.3322, 0.4982, 0.0143], ["C", 0.4977, 0.832, 0.013], ["C", 0.4957, 0.3302, 0.0148], ["C", 0.6685, 0.6661, 0.0146], ["C", 0.8312, 0.9976, 0.0134], ["C", 0.6627, 0.164, 0.0127], ["C", 0.8294, 0.4959, 0.0138], ["C", 0.9974, 0.8294, 0.0136], ["C", 0.9961, 0.3276, 0.0137], ["Si", 0.1665, 0.6656, 0.0544], ["Si", 0.3322, 0.9991, 0.0548], ["Si", 0.1659, 0.1656, 0.0553], ["Si", 0.3328, 0.5, 0.0553], ["Si", 0.4995, 0.8333, 0.0547], ["Si", 0.4991, 0.3326, 0.0558], ["Si", 0.6679, 0.6671, 0.0555], ["Si", 0.8331, 1.0, 0.0548], ["Si", 0.6663, 0.1661, 0.0545], ["Si", 0.8325, 0.4991, 0.0549], ["Si", 0.9994, 0.8325, 0.0549], ["Si", 0.9986, 0.3318, 0.0548], ["C", 0.1667, 0.5, 0.0688], ["C", 0.3333, 0.8333, 0.0688], ["C", 0.1667, 1.0, 0.0688], ["C", 0.3333, 0.3333, 0.0688], ["C", 0.5, 0.6667, 0.0688], ["C", 0.5, 0.1667, 0.0688], ["C", 0.6667, 0.5, 0.0688], ["C", 0.8333, 0.8333, 0.0688], ["C", 0.6667, 1.0, 0.0688], ["C", 0.8333, 0.3333, 0.0688], ["C", 0.0, 0.6667, 0.0688], ["C", 0.0, 0.1667, 0.0688], ["Si", 0.1667, 0.5, 0.1103], ["Si", 0.3333, 0.8333, 0.1103], ["Si", 0.1667, 1.0, 0.1103], ["Si", 0.3333, 0.3333, 0.1103], ["Si", 0.5, 0.6667, 0.1103], ["Si", 0.5, 0.1667, 0.1103], ["Si", 0.6667, 0.5, 0.1103], ["Si", 0.8333, 0.8333, 0.1103], ["Si", 0.6667, 1.0, 0.1103], ["Si", 0.8333, 0.3333, 0.1103], ["Si", 0.0, 0.6667, 0.1103], ["Si", 0.0, 0.1667, 0.1103], ["C", 0.1667, 0.6667, 0.1241], ["C", 0.3333, 0.0, 0.1241], ["C", 0.1667, 0.1667, 0.1241], ["C", 0.3333, 0.5, 0.1241], ["C", 0.5, 0.8333, 0.1241], ["C", 0.5, 0.3333, 0.1241], ["C", 0.6667, 0.6667, 0.1241], ["C", 0.8333, 0.0, 0.1241], ["C", 0.6667, 0.1667, 0.1241], ["C", 0.8333, 0.5, 0.1241], ["C", 0.0, 0.8333, 0.1241], ["C", 0.0, 0.3333, 0.1241], ["Si", 0.1667, 0.6667, 0.1655], ["Si", 0.3333, 0.0, 0.1655], ["Si", 0.1667, 0.1667, 0.1655], ["Si", 0.3333, 0.5, 0.1655], ["Si", 0.5, 0.8333, 0.1655], ["Si", 0.5, 0.3333, 0.1655], ["Si", 0.6667, 0.6667, 0.1655], ["Si", 0.8333, 0.0, 0.1655], ["Si", 0.6667, 0.1667, 0.1655], ["Si", 0.8333, 0.5, 0.1655], ["Si", 0.0, 0.8333, 0.1655], ["Si", 0.0, 0.3333, 0.1655], ["C", 1.0, 0.5, 0.1791], ["C", 0.1667, 0.8333, 0.1791], ["C", 0.0, 0.0, 0.1791], ["C", 0.1667, 0.3333, 0.1791], ["C", 0.3333, 0.6667, 0.1791], ["C", 0.3333, 0.1667, 0.1791], ["C", 0.5, 0.5, 0.1791], ["C", 0.6667, 0.8333, 0.1791], ["C", 0.5, 1.0, 0.1791], ["C", 0.6667, 0.3333, 0.1791], ["C", 0.8333, 0.6667, 0.1791], ["C", 0.8333, 0.1667, 0.1791], ["Si", 1.0, 0.5, 0.2206], ["Si", 0.1667, 0.8333, 0.2206], ["Si", 0.0, 0.0, 0.2206], ["Si", 0.1667, 0.3333, 0.2206], ["Si", 0.3333, 0.6667, 0.2206], ["Si", 0.3333, 0.1667, 0.2206], ["Si", 0.5, 0.5, 0.2206], ["Si", 0.6667, 0.8333, 0.2206], ["Si", 0.5, 1.0, 0.2206], ["Si", 0.6667, 0.3333, 0.2206], ["Si", 0.8333, 0.6667, 0.2206], ["Si", 0.8333, 0.1667, 0.2206], ["C", 0.1667, 0.6667, 0.2344], ["C", 0.3333, 0.0, 0.2344], ["C", 0.1667, 0.1667, 0.2344], ["C", 0.3333, 0.5, 0.2344], ["C", 0.5, 0.8333, 0.2344], ["C", 0.5, 0.3333, 0.2344], ["C", 0.6667, 0.6667, 0.2344], ["C", 0.8333, 0.0, 0.2344], ["C", 0.6667, 0.1667, 0.2344], ["C", 0.8333, 0.5, 0.2344], ["C", 0.0, 0.8333, 0.2344], ["C", 0.0, 0.3333, 0.2344], ["H", 0.1667, 0.6667, 0.2579], ["H", 0.3333, 0.0, 0.2579], ["H", 0.1667, 0.1667, 0.2579], ["H", 0.3333, 0.5, 0.2579], ["H", 0.5, 0.8333, 0.2579], ["H", 0.5, 0.3333, 0.2579], ["H", 0.6667, 0.6667, 0.2579], ["H", 0.8333, 0.0, 0.2579], ["H", 0.6667, 0.1667, 0.2579], ["H", 0.8333, 0.5, 0.2579], ["H", 0.0, 0.8333, 0.2579], ["H", 0.0, 0.3333, 0.2579], ["O", 0.1711, 0.3239, 0.9658], ["O", 0.5494, 0.9314, 0.8347], ["La", 0.6898, 0.5735, 0.8772], ["Ga", 0.0172, 0.684, 0.6597], ["O", 0.8554, 0.3157, 0.6896], ["O", 0.9393, 0.8104, 0.9092], ["La", 0.0979, 0.9306, 0.8712], ["La", 0.608, 0.8832, 0.742], ["Ga", 0.9841, 0.7084, 0.9369], ["Ga", 0.9075, 0.186, 0.706], ["Ga", 0.8245, 0.2744, 0.7677], ["O", 0.4219, 0.1393, 0.848], ["La", 0.0464, 0.5486, 0.862], ["O", 0.7881, 0.1406, 0.7375], ["O", 0.547, 0.3123, 0.91], ["O", 0.6583, 0.8173, 0.965], ["O", 0.6386, 0.3325, 0.9645], ["O", 0.2368, 0.7936, 0.8586], ["O", 0.9806, 0.479, 0.9641], ["O", 0.3376, 0.169, 0.9639], ["O", 0.5894, 0.6936, 0.8461], ["Ga", 0.9967, 0.1836, 0.8732], ["O", 0.33, 0.1609, 0.6352], ["O", 0.7709, 0.1498, 0.7996], ["Ga", 0.3164, 0.394, 0.8835], ["Ga", 0.0717, 0.0147, 0.7104], ["Ga", 0.4723, 0.5925, 0.8144], ["O", 0.9966, 0.9934, 0.9643], ["O", 0.0083, 0.8377, 0.6864], ["O", 0.3932, 0.4475, 0.921], ["O", 0.0866, 0.6415, 0.693], ["O", 0.2414, 0.1079, 0.6896], ["O", 0.5198, 0.5074, 0.9673], ["Ga", 0.0793, 0.4986, 0.7155], ["La", 0.4586, 0.7975, 0.8771], ["Ga", 0.516, 0.8596, 0.6549], ["O", 0.4964, 0.5032, 0.6361], ["O", 0.353, 0.6787, 0.637], ["O", 0.7292, 0.513, 0.7043], ["Ga", 0.1353, 0.056, 0.7894], ["La", 0.4848, 0.3241, 0.6749], ["Ga", 0.3789, 0.2693, 0.8248], ["O", 0.7424, 0.7514, 0.7283], ["O", 0.6591, 0.836, 0.6354], ["O", 0.0935, 0.6482, 0.7981], ["O", 0.8409, 0.6646, 0.7799], ["O", 0.1867, 0.2205, 0.8158], ["O", 0.8526, 0.6688, 0.6381], ["La", 0.7494, 0.9027, 0.8184], ["La", 0.4046, 0.1113, 0.7431], ["O", 0.4941, 0.9943, 0.636], ["O", 0.9902, 0.5057, 0.6369], ["Ga", 0.2885, 0.4249, 0.7228], ["O", 0.2508, 0.5288, 0.8821], ["O", 0.5998, 0.7401, 0.9095], ["O", 0.2953, 0.0048, 0.9084], ["O", 0.1773, 0.3531, 0.6364], ["La", 0.7501, 0.7678, 0.6783], ["La", 0.9526, 0.7055, 0.7344], ["O", 0.246, 0.5614, 0.7423], ["Ga", 0.3331, 0.5064, 0.6524], ["O", 0.5671, 0.8457, 0.6912], ["O", 0.4293, 0.9236, 0.7612], ["O", 0.4486, 0.4057, 0.8572], ["La", 0.6109, 0.5277, 0.7585], ["La", 0.8401, 0.9679, 0.9303], ["Ga", 0.4568, 0.1415, 0.8886], ["O", 0.8165, 0.152, 0.9625], ["O", 0.4788, 0.9956, 0.9625], ["O", 0.5815, 0.723, 0.7828], ["La", 0.333, 0.8908, 0.811], ["La", 0.7679, 0.2967, 0.927], ["O", 0.9266, 0.4617, 0.7398], ["O", 0.8391, 0.661, 0.9634], ["O", 0.4882, 0.4361, 0.8016], ["O", 0.5948, 0.0817, 0.8906], ["Ga", 0.3205, 0.9962, 0.9474], ["O", 0.0072, 0.9988, 0.6362], ["O", 0.1185, 0.9758, 0.7469], ["O", 0.1647, 0.8405, 0.6372], ["O", 0.3424, 0.1247, 0.7916], ["O", 0.6676, 0.3102, 0.7581], ["O", 0.3484, 0.6532, 0.9622], ["O", 0.3948, 0.5064, 0.689], ["O", 0.9735, 0.2873, 0.843], ["Ga", 0.5116, 0.6515, 0.9442], ["O", 0.9051, 0.6841, 0.8477], ["O", 0.0267, 0.3552, 0.7798], ["O", 0.1573, 0.8302, 0.9621], ["O", 0.8861, 0.9891, 0.8638], ["Ga", 0.0142, 0.2254, 0.8077], ["O", 0.7796, 0.4044, 0.8695], ["La", 0.6895, 0.1951, 0.8438], ["Ga", 0.8311, 0.3268, 0.6509], ["Ga", 0.9658, 0.7114, 0.8096], ["O", 0.9386, 0.2378, 0.9063], ["O", 0.672, 0.3356, 0.6366], ["Ga", 0.469, 0.3443, 0.9438], ["O", 0.1007, 0.9056, 0.8148], ["O", 0.0068, 0.5841, 0.9115], ["O", 0.8343, 0.1729, 0.6356], ["O", 0.9164, 0.0265, 0.6979], ["O", 0.5606, 0.2031, 0.7024], ["O", 0.1726, 0.2003, 0.8821], ["O", 0.0999, 0.3368, 0.7081], ["Ga", 0.7364, 0.3503, 0.7176], ["Ga", 0.1743, 0.544, 0.782], ["O", 0.3888, 0.3415, 0.735], ["La", 0.1476, 0.459, 0.9331], ["Ga", 0.1657, 0.0103, 0.6544], ["O", 0.3029, 0.5949, 0.8121], ["O", 0.9554, 0.0479, 0.7884]]}, "definitions": "The barrier for holes is the channel's valence edge less the insulator's, and that for electrons is the insulator's conduction edge less the channel's. By our own rule, the glass's valence edge passes over one filled level for every 20 anions, which in oxides usually puts it 0.2 to 0.7 eV under the highest, and with nitrogen can put it further. Its conduction edge passes over up to as many empty levels that are spread over fewer than ten atoms.", "run_times": ["r²SCAN and HSE06 on the channel's crystal (8 atoms): 8 s on 16 vCPUs (Intel Xeon).", "melt, quench and vibrations of the glass with PET-MAD, 6 runs (105 atoms): 949 to 1,960 s each on 4 vCPUs (AMD EPYC, Intel Xeon).", "r²SCAN relaxation of the glass in the DFT code, 6 runs (105 atoms): 133 to 322 s each on 16 vCPUs (AMD EPYC).", "levels of the glass in the DFT code, once with HSE06 and twice with dielectric-dependent PBE0, 6 runs (105 atoms): 443 to 688 s each on 16 vCPUs (AMD EPYC, Intel Xeon).", "melt and quench of the insulator on the channel with PET-MAD, 10 runs (280 atoms): 864 to 2,661 s each on 16 vCPUs (AMD EPYC, Intel Xeon).", "r²SCAN relaxation of the stack in the DFT code, 10 runs (376 atoms): 173 to 838 s each on 16 vCPUs (Intel Xeon)."]}